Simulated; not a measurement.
{"formula": "K2AgMgBr5", "space_group": "Cmc2_1", "property": "relaxed structure and formation energy", "method": {"name": "r²SCAN+rVV10", "program": "dft"}, "notes": ["A learned potential took the relaxation's first steps, and DFT finished it. No distortion of lower symmetry was looked for, except any that an order of spins or orbitals brings, so the crystal may be unstable against one.", "The hull is built from a list of measured and predicted phases of these elements, in the same method. Most of those were relaxed by a learned potential and then loosely by DFT, which in a few left the potential's cell as it was.", "In our tests the cohesive energies of 22 transition metals missed by 0.4 eV per atom on average, and a compound carries its elements' errors in proportion.", "A label such as K1 counts that element's sites, in the structure's order.", "The formation energy is relative to bcc K, fcc Ag, hcp Mg and solid Br₂.", "Our list of phases has no other structure of this formula, so none was compared.", "r²SCAN+rVV10 puts Cu's and Ag's filled d levels too high, so such a compound's gap is typically 1 to 2 eV too narrow, and can close."], "caution": "Some of these results are doubtful; see the notes after them.", "structure": {"cell": {"a": 4.337, "b": 19.261, "c": 12.506}, "sites": [["K", "4a", 0, 0.1075, 0], ["K", "4a", 0, 0.1287, 0.3746], ["Ag", "4a", 0, 0.2307, 0.7059], ["Mg", "4a", 0, 0.4081, 0.1589], ["Br", "4a", 0, 0.0388, 0.7339], ["Br", "4a", 0, 0.3153, 0.3315], ["Br", "4a", 0, 0.2951, 0.0464], ["Br", "4a", 0, 0.3664, 0.6883], ["Br", "4a", 0, 0.4794, 0.9838]], "relaxed_in": "r²SCAN+rVV10", "before_relaxation": {"source": "a calculated one from the Alexandria database", "space_group": "Cmc2_1", "cell": {"a": 4.307, "b": 19.984, "c": 13.539}, "sites": [["K", "4a", 0, 0.1255, 0], ["K", "4a", 0, 0.1299, 0.3667], ["Ag", "4a", 0, 0.228, 0.7203], ["Mg", "4a", 0, 0.4295, 0.1251], ["Br", "4a", 0, 0.0423, 0.7198], ["Br", "4a", 0, 0.3006, 0.3429], ["Br", "4a", 0, 0.3115, 0.061], ["Br", "4a", 0, 0.3612, 0.6846], ["Br", "4a", 0, 0.4924, 0.9647]]}}, "values": {"formation_energy_eV_per_atom": -1.527, "energy_above_hull_meV_per_atom": 31, "cohesive_energy_eV_per_atom": 3.11, "band_gap_eV": 3.37, "gap_is_direct": true, "least_direct_gap_eV": 3.37, "density_g_per_cm3": 3.88, "volume_Å3_per_atom": 29.02, "magnetic_order": "none", "dimensions_of_bonding": 3, "is_polar": true, "nearest_neighbours_Å": {"Mg–Br": 2.57, "Ag–Br": 2.62, "K–Br": 3.18}, "neighbours": {"K1": "9 Br at 3.24 to 4.06 Å", "K2": "8 Br at 3.18 to 3.68 Å", "Ag": "5 Br (1 at 2.62, 2 at 2.82 and 2 at 2.99 Å) [distorted AgBr₅ square pyramid]", "Mg": "5 Br at 2.57 to 2.80 Å [MgBr₅ trigonal bipyramid]", "Br1": "2 Mg at 2.57 Å (115° apart) and 3 K (1 at 3.58, 1 at 3.68 and 1 at 4.06 Å)", "Br2 and Br3": "1 Mg at 2.59 to 2.80 Å, 2 Ag at 2.82 to 2.99 Å and 3 K at 3.37 to 3.66 Å", "Br4": "1 Ag at 2.62 Å and 4 K (2 at 3.18 and 2 at 3.24 Å)", "Br5": "1 Mg at 2.58 Å and 4 K (2 at 3.29 and 2 at 3.30 Å)"}, "shortest_distances_of_other_pairs_Å": {"Ag–Mg": 3.49}, "lowest_mixture_of_other_formulas": [{"formula": "KMgBr3", "space_group": "Pnma", "share_of_atoms": 0.556, "formation_energy_eV_per_atom": -1.839, "structure_is_from": "Alexandria"}, {"formula": "AgBr", "space_group": "Fm-3m", "share_of_atoms": 0.222, "formation_energy_eV_per_atom": -0.436, "structure_is_from": "the Materials Project"}, {"formula": "KBr", "space_group": "Fm-3m", "share_of_atoms": 0.222, "formation_energy_eV_per_atom": -1.979, "structure_is_from": "the Materials Project"}], "energy_above_that_mixture_meV_per_atom": 31}, "notes_on_the_results": {"notes": ["The crystal's relaxation moved far from the starting structure.", "Through its 5 Br, Ag shares edges with 2 Ag and 2 Mg. Through its 5 Br, Mg shares edges with 2 Ag, and corners with 2 Mg (Mg–Br–Mg 115°). That count leaves out K.", "No moments survive from a start with parallel spins.", "The band gap is direct, at Γ."], "on_the_method": {"known_error": "On compounds with a large volume per atom in our tests, it missed measured formation enthalpies by 0.06 eV per atom and volumes by 1.7% on average. Its competing phases and elements may have used any of our builds. Put on one zero, their energies agreed within 0.13 meV per atom in nine of ten, but about one magnetic run in fifty ended in another state."}}, "run_times": {"relaxation_and_ground_state": ["The learned potential PET-MAD, first guess at the structure, which DFT may not use (18 atoms): 10 s on 4 vCPUs (AMD EPYC).", "r²SCAN+rVV10 single point (18 atoms, 20 k-points, spin-polarised): 54 s on 4 vCPUs (Intel Xeon).", "r²SCAN+rVV10 single point (18 atoms, 80 k-points): 24 s on 16 vCPUs (Intel Xeon).", "r²SCAN+rVV10 relaxation, 2 runs (18 atoms, 20 k-points): 10 s (2 steps) and 12 s (10 steps) on 16 vCPUs.", "r²SCAN+rVV10 single point with band energies (18 atoms, 20 k-points, bands at 48 k-points): 25 s on 16 vCPUs (Intel Xeon).", "r²SCAN+rVV10 single point with band energies (18 atoms, 20 k-points, bands at 4 k-points): 23 s on 4 vCPUs (Intel Xeon).", "Together these used 25 vCPU-minutes."]}}